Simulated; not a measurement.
{"formula": "Ca3Ce2TiP6", "space_group": "C2/m", "property": "effective masses", "method": {"name": "r²SCAN without spin–orbit coupling or phonons, as the bare bands' conductivity masses, averaged over each edge's carriers at 300 K", "program": "The DFT code and BoltzTraP2 26.3.1", "known_error": "We have no test on f bands, whose masses depend strongly on the functional."}, "notes": ["A carrier's mass is the harmonic mean over directions.", "The distance to the next band is the least at one k-point, among the states within 0.1 eV of the edge.", "Coordinates of k are in the reciprocal axes of the conventional cell.", "The remaining notes are on the crystal's structure and ground state.", "r²SCAN leaves the 4f electron of trivalent Ce at the Fermi level, which can make an insulator a metal. A partly filled 4f shell has several states in r²SCAN, and a calculation can end in one that is up to 0.1 eV per atom above the lowest."], "caution": "Some of these results are doubtful; see the notes after them.", "values": {"electron_mass_mₑ": 0.72, "electron_masses_by_direction_mₑ": {"at 5° from [101]": 0.55, "along b": 0.71, "at 5° from [10−1]": 1.1}, "electron_density_of_states_mass_mₑ": 1.1, "effective_density_of_conduction_states_at_300_K_per_cm3": 2.8e+19, "conduction_bottom_at": "zone-boundary point k = (0, 1, 0)", "distance_to_the_next_conduction_band_eV": 0.1, "hole_mass_mₑ": 0.92, "hole_masses_by_direction_mₑ": {"along a": 0.81, "along b": 0.81, "normal to the ab plane": 1.3}, "hole_density_of_states_mass_mₑ": 1.5, "effective_density_of_valence_states_at_300_K_per_cm3": 4.5e+19, "valence_top_at": "Γ", "distance_to_the_next_valence_band_eV": 0.0}, "structure": {"cell": {"a": 6.932, "b": 12.014, "c": 7.009, "beta": 109.39}, "sites": [["Ca", "2a", 0, 0, 0], ["Ca", "4g", 0, 0.3305, 0], ["Ce", "4h", 0, 0.1662, 0.5], ["Ti", "2d", 0, 0.5, 0.5], ["P", "4i", 0.264, 0, 0.7243], ["P", "8j", 0.2309, 0.3438, 0.7248]], "relaxed_in": "r²SCAN", "starting_structure": "a calculated one from the Alexandria database"}, "ground_state": {"method": "r²SCAN", "program": "dft", "energy_above_hull_meV_per_atom": 56, "magnetic_order": "none"}, "notes_on_the_results": {"notes": ["Two bands meet at the valence top, to within 5 meV.", "The conduction band may be cerium's 4f, which r²SCAN misplaces.", "The remaining notes are on the crystal's structure and ground state.", "In r²SCAN, a gap as narrow as this crystal's is often half the real one, or less.", "Its Ce comes out tetravalent, with no moment, which is doubtful in a compound without N, O, F or Cl: in our tests Ce was trivalent in all 30 such compounds that had a gap and a measured structure, though most of their formulas ask for that. So the real crystal, if it exists, may have moments on Ce, and then a narrower gap or none, whatever the method's usual error."]}, "run_times": {"this_property": ["r²SCAN single point with band energies, 6 runs (12 atoms, 100 k-points): from 15 s (bands at 123 k-points) to 28 s (bands at 261 k-points) on 16 vCPUs (Intel Xeon), summing to 2.3 min.", "BoltzTraP2, band interpolation and Boltzmann transport (12 atoms, 12 bands, 705 irreducible k-points): 41 s on 4 vCPUs (AMD EPYC).", "Together these used 40 vCPU-minutes."]}}